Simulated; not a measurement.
{"formula": "Fr2CuAmBr6", "space_group": "Fm-3m", "property": "magnetic ground state among collinear orders", "method": {"name": "r²SCAN+rVV10", "program": "dft", "known_error": "On compounds of Ce, Yb and the actinides in our tests, it told rightly whether a magnet has a net moment or is an antiferromagnet in 29 of 41, and gave moments to 30 of 43 that have no magnetic order."}, "notes": ["The moments are spins alone, and a site's is that within a sphere whose radius is about 0.4 of its atom's shortest bond.", "The values with spin–orbit coupling rest on a further run, with no atom moved and the spins started along c. All the others leave it out.", "The polarisation is averaged over about 0.1 eV.", "Nearly all the compounds of Am and Fr from which the hull is built are copies of like elements' compounds, so a missing competing phase is likelier than usual.", "r²SCAN binds monovalent Cu in halides too weakly against divalent Cu and the metal, by 0.3 to 0.5 eV for each Cu atom in our tests against measurement. So it makes the real CuCl, CuBr and CuI unstable, and halides with less Cu too stable.", "A partly filled 5f shell has several states in r²SCAN, and a calculation can end in one that is up to 0.1 eV per atom above the lowest, with another gap and another ranking of the magnetic orders. In our tests, r²SCAN's volumes for metals with moments on americium ran from 4 to 15% too large. In our tests against measurement, r²SCAN bound trivalent americium too weakly, by about 0.8 eV for each Am atom, and tetravalent by 0.4. So it can make americium divalent where it really isn't.", "The moments on americium are the spins alone, without the orbital moment. In trivalent americium, the usual kind, the orbital moment cancels the spin, so americium may really have no moment.", "The fillings of the 5f orbitals in these states weren't compared, so some of the difference between them may not be a coupling of the spins.", "Without a U, r²SCAN+rVV10 can turn an insulating oxide or halide with moments into a metal.", "r²SCAN+rVV10 can give a metal moments that are too large, or that the real one lacks, and can choose the wrong order."], "caution": "Some of these results are doubtful; see the notes after them.", "values": {"magnetic_order": "ferromagnetic", "kind_of_order_is_decided_in_this_method": true, "net_moment_μB_per_formula_unit": 6.0, "magnetisation_T": 0.21, "site_moments_μB": {"Cu": -0.2, "Am": 6.07, "Br": -0.03}, "spin_polarisation_at_fermi_level_percent": 100, "whole_band_gap_of_the_insulating_spin_eV": 3.39, "with_spin_orbit": {"sizes_of_spin_moments_μB": {"Cu": 0.16, "Am": 5.84}, "net_spin_moment_μB_per_formula_unit": 5.85}, "without_it_on_the_same_k_points": {"sizes_of_spin_moments_μB": {"Cu": 0.19, "Am": 6.06}, "net_spin_moment_μB_per_formula_unit": 6.0}, "list_of_orders": [{"order": "parallel spins", "energy_meV_per_magnetic_atom": 0}, {"order": "spins opposed in 1/3 of the Am–Am pairs at 7.77 Å", "energy_meV_per_magnetic_atom": 32}, {"order": "spins opposed in all of the Am–Am pairs at 7.77 Å", "energy_meV_per_magnetic_atom": 71}]}, "structure": {"cell": {"a": 11.021}, "sites": [["Fr", "8c", 0.25, 0.25, 0.25], ["Cu", "4a", 0, 0, 0], ["Am", "4b", 0.5, 0.5, 0.5], ["Br", "24e", 0.2394, 0, 0]], "relaxed_in": "r²SCAN+rVV10", "starting_structure": "a guess, made by putting other elements into another crystal's structure, with its cell estimated from like compounds, by learned potentials and a fit to DFT's volumes"}, "ground_state": {"method": "r²SCAN+rVV10", "program": "dft", "energy_above_hull_meV_per_atom": 3}, "notes_on_the_results": {"notes": ["By their coarse meshes of k-points, the list's energies can be several meV off.", "The pairs that Br bridges at over 140° are Am–Br–Cu at 5.51 Å (180°), all opposed.", "This is the lowest state found from 11 collinear starts. The list's distances and energies, per Am, are from rougher runs with fewer k-points, on one structure close to the final one. With the two compared states relaxed and with the full k-points, the best other state lies 20 meV per Am higher.", "Parallel spins gain 12.1 meV per Am on leaving the crystal's symmetry, under which the electrons share a degenerate level's orbitals equally. That comes from filling some of those orbitals rather than others, together with the distortion, and mostly from the filling if the atoms hardly move.", "Spin–orbit coupling, which the search of orders leaves out, splits an f shell's levels by itself, so the real crystal may gain nothing by distorting.", "A distortion to a lower symmetry strains the crystal by up to 0.6% and shifts atoms by up to 0.02 Å, which is averaged out in the structure that is given.", "It is a half-metal, with its gap in the minority spin. DFT can miss strong correlation in the 5f bands of americium, so the real states at the Fermi level may be quite different."]}}